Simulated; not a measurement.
{"formula": "Fe3P", "space_group": "I-4", "property": "relaxed structure and ground state", "method": {"name": "vdW-DF3-opt2", "program": "VASP 6.6.1", "in_general": "The crystal is relaxed with density functional theory in VASP, a plane-wave PAW code, using vdW-DF3-opt2, a nonlocal van der Waals functional, with spin. DFT starts from a learned potential's guess (PET-MAD or PET-OMat) where that lies near the starting structure, and from the starting structure too where the guess goes far. A few collinear magnetic orders are tried wherever a moment survives, and the relaxation keeps the starting symmetry unless such an order lowers it. All this is at 0 K, for perfectly ordered crystals, without zero-point energy, spin–orbit coupling or a Hubbard U. VASP gives the energies, forces and stresses, and our own optimiser moves the atoms and the cell, with the stress corrected for the finite cutoff.", "caveats": ["This functional's exchange is a GGA's, which makes a magnetic insulator's gap far too narrow, or closes it. In our test rev-vdW-DF2 gave NiCl₂ 1.0 eV, where HSE06 gave 4.2."]}, "notes": ["This functional's exchange is a GGA's, which makes a magnetic insulator's gap far too narrow, or closes it. In our test rev-vdW-DF2 gave NiCl₂ 1.0 eV, where HSE06 gave 4.2."], "structure": {"cell": {"a": 8.97, "c": 4.344}, "sites": [["Fe", "8g", 0.0311, 0.1378, 0.2391], ["Fe", "8g", 0.0779, 0.606, 0.0175], ["Fe", "8g", 0.1705, 0.7204, 0.4914], ["P", "8g", 0.0447, 0.2096, 0.7433]], "relaxed_in": "vdW-DF3-opt2", "starting_structure": "a calculated one from the Materials Project", "before_relaxation": {"space_group": "I-4", "cell": {"a": 9.099, "c": 4.389}, "sites": [["Fe", "8g", 0.0269, 0.1384, 0.2481], ["Fe", "8g", 0.0817, 0.6032, 0.0112], ["Fe", "8g", 0.1709, 0.717, 0.4893], ["P", "8g", 0.0425, 0.2062, 0.7467]]}}, "values": {"volume_Å3_per_atom": 10.92, "density_g_per_cm3": 7.54, "formation_energy_eV_per_atom": -0.37, "band_gap_eV": 0.0, "magnetic_order": "ferromagnetic", "net_spin_moment_μB_per_formula_unit": 5.41, "largest_atomic_spin_moment_μB": 2.12}, "notes_on_the_results": {"notes": ["Relaxed Fe₃P: space group I-4, 16 atoms in the primitive cell, 10.92 Å³ per atom, 7.54 g/cm³", "Neighbours: Fe1 has 4 P (1 at 2.25, 2 at 2.29 and 1 at 2.32 Å) and 10 Fe at 2.47 to 2.89 Å. Fe2 has 2 P at 2.28 and 2.32 Å and 12 Fe at 2.36 to 2.86 Å. Fe3 has 3 P (1 at 2.23, 1 at 2.31 and 1 at 2.37 Å) and 10 Fe at 2.45 to 2.79 Å. P has 9 Fe at 2.23 to 2.37 Å.", "Formation energy: −0.370 eV per atom, from ferromagnetic bcc Fe (space group Im-3m) and black P (space group Cmce; measured enthalpies usually start from red P or else from white P, which lies higher).", "Magnetism: ferromagnetic, with a net moment of 5.41 μB per formula unit (μ₀M = 1.443 T). The moments within atomic spheres, whose radii are about 0.4 of each atom's shortest bond and so grow with it, are Fe1 1.47, Fe2 2.12, Fe3 1.89, P −0.07 μB.", "This is the lowest state found from 24 collinear starts. On the structure relaxed from parallel spins, rougher runs with fewer k-points give the states these energies in meV per Fe, by the share of pairs that are opposed: parallel, 0; none of Fe2–Fe3 at 2.45 Å, none of Fe1–Fe3 at 2.47 Å, all at 2.54 Å and none at 2.62 Å, +44; all of Fe2–Fe3 at 2.45 Å, none of Fe1–Fe3 at 2.47 Å, none at 2.54 Å and none at 2.62 Å, +72. With each relaxed and with the full k-points, the best other state lies 38 meV per Fe higher. The list leaves out further states, from +82 up.", "Band gap (vdW-DF3-opt2): none, so it is a metal. The density of states at the Fermi level, averaged over about 0.1 eV, is 0.79 per eV per atom. Its spin polarisation is 22%, in favour of the minority spin."]}, "run_times": {"this_calculation": ["VASP, vdW-DF3-opt2 single point, 28 runs: from 74 s (16 atoms, 24 k-points, spin-polarised, light settings) to 5.0 h (32 atoms, 80 k-points, spin-polarised, light settings) on 32 vCPUs, summing to 14 h.", "The learned potential PET-OMat, finite-difference Hessian to precondition DFT's relaxation, 3 runs: from 13 s (16 atoms) to 14 s (32 atoms) on 4 vCPUs (AMD EPYC), summing to 40 s.", "VASP, vdW-DF3-opt2 relaxation, 4 runs (spin-polarised): from 21 min (16 atoms, 160 k-points, 5 steps) to 90 min (32 atoms, 72 k-points, 6 steps) on 32 vCPUs, summing to 3.8 h.", "VASP, vdW-DF3-opt2 single point with band energies (16 atoms, 320 k-points, bands at 101 k-points, spin-polarised): 13 min on 32 vCPUs (AMD EPYC).", "Together these used 591 vCPU-hours."]}}